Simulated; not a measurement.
{"formula": "Ni2Sc2O7", "space_group": "Fd-3m", "property": "shifts of the vibrations at Γ with pressure", "method": {"name": "harmonic modes at Γ, from force constants by perturbation theory in r²SCAN+U, in cells with 2% less and more volume, with the shape and atoms relaxed", "program": "The DFT code, with our own scripts for the modes and their slopes", "known_error": "In our tests on 14 insulators without moments, half of 62 measured slopes, all under 10 cm⁻¹ per GPa, were met within 0.4, and nine in ten within 1.1."}, "notes": ["A Grüneisen parameter is −d ln ν/d ln V, and a slope is that times the frequency over the bulk modulus, both at zero pressure and 0 K.", "In our tests, two codes' Grüneisen parameters differed by up to 0.15 for lines above 170 cm⁻¹, and mostly by up to 0.4 for those from 90 to 150, and none under 90 was compared. For a line near 90 cm⁻¹ that pressure softens fast, they were −5.9 and −4.4.", "Polar modes are taken at their transverse frequencies.", "The remaining notes are on the crystal's structure and ground state.", "In a compound of low-spin Fe, Co or Ni without moments, the gap in r²SCAN+U can be too wide as well as too narrow."], "values": {"highest_mode_slope_cm-1_per_GPa": 5.0, "highest_mode_gruneisen_parameter": 1.59, "least_gruneisen_parameter_of_modes_from_50_cm-1": 0.75, "modes": [{"frequency_cm-1": 115, "symmetry": "T2u", "allowed_in": "neither Raman nor infrared", "gruneisen_parameter": 5.4, "slope_cm-1_per_GPa": 2.7, "kinetic_energy_and_motion": "Sc 99%"}, {"frequency_cm-1": 178, "symmetry": "Eu", "allowed_in": "neither Raman nor infrared", "gruneisen_parameter": 1.36, "slope_cm-1_per_GPa": 1.0, "kinetic_energy_and_motion": "Sc 76%, Ni 16%"}, {"frequency_cm-1": 187, "symmetry": "T1u", "allowed_in": "infrared", "gruneisen_parameter": 2.8, "slope_cm-1_per_GPa": 2.2, "kinetic_energy_and_motion": "Sc 60%, Ni 28%"}, {"frequency_cm-1": 259, "symmetry": "T1u", "allowed_in": "infrared", "gruneisen_parameter": 0.78, "slope_cm-1_per_GPa": 0.9, "kinetic_energy_and_motion": "Sc 80%"}, {"frequency_cm-1": 278, "symmetry": "T1g", "allowed_in": "neither Raman nor infrared", "gruneisen_parameter": 1.38, "slope_cm-1_per_GPa": 1.6, "kinetic_energy_and_motion": "O 100%"}, {"frequency_cm-1": 282, "symmetry": "T2u", "allowed_in": "neither Raman nor infrared", "gruneisen_parameter": 1.28, "slope_cm-1_per_GPa": 1.6, "kinetic_energy_and_motion": "Ni 67%, O 32%"}, {"frequency_cm-1": 312, "symmetry": "Eu", "allowed_in": "neither Raman nor infrared", "gruneisen_parameter": 1.75, "slope_cm-1_per_GPa": 2.4, "kinetic_energy_and_motion": "Ni 42%, O 34%, Sc 24%"}, {"frequency_cm-1": 321, "symmetry": "T1u", "allowed_in": "infrared", "gruneisen_parameter": 1.66, "slope_cm-1_per_GPa": 2.3, "kinetic_energy_and_motion": "O 50%, Ni 44%"}, {"frequency_cm-1": 358, "symmetry": "T2g", "allowed_in": "Raman", "gruneisen_parameter": 1.42, "slope_cm-1_per_GPa": 2.2, "kinetic_energy_and_motion": "O 100%"}, {"frequency_cm-1": 369, "symmetry": "A2u", "allowed_in": "neither Raman nor infrared", "gruneisen_parameter": 2.28, "slope_cm-1_per_GPa": 3.6, "kinetic_energy_and_motion": "Ni 71%, O 21%; stretches Ni–O"}, {"frequency_cm-1": 381, "symmetry": "T1u", "allowed_in": "infrared", "gruneisen_parameter": 0.83, "slope_cm-1_per_GPa": 1.4, "kinetic_energy_and_motion": "O 65%, Ni 31%"}, {"frequency_cm-1": 401, "symmetry": "T2u", "allowed_in": "neither Raman nor infrared", "gruneisen_parameter": 1.14, "slope_cm-1_per_GPa": 2.0, "kinetic_energy_and_motion": "O 76%, Ni 24%"}, {"frequency_cm-1": 445, "symmetry": "Eg", "allowed_in": "Raman", "gruneisen_parameter": 1.42, "slope_cm-1_per_GPa": 2.7, "kinetic_energy_and_motion": "O 100%"}, {"frequency_cm-1": 468, "symmetry": "T2g", "allowed_in": "Raman", "gruneisen_parameter": 1.43, "slope_cm-1_per_GPa": 2.9, "kinetic_energy_and_motion": "O 100%"}, {"frequency_cm-1": 475, "symmetry": "T1u", "allowed_in": "infrared", "gruneisen_parameter": 2.07, "slope_cm-1_per_GPa": 4.2, "kinetic_energy_and_motion": "O 73%, Sc 21%"}, {"frequency_cm-1": 495, "symmetry": "A2u", "allowed_in": "neither Raman nor infrared", "gruneisen_parameter": 1.14, "slope_cm-1_per_GPa": 2.4, "kinetic_energy_and_motion": "Sc 73%, Ni 20%"}, {"frequency_cm-1": 541, "symmetry": "A1g", "allowed_in": "Raman", "gruneisen_parameter": 1.17, "slope_cm-1_per_GPa": 2.7, "kinetic_energy_and_motion": "O 100%"}, {"frequency_cm-1": 566, "symmetry": "A2u", "allowed_in": "neither Raman nor infrared", "gruneisen_parameter": 0.75, "slope_cm-1_per_GPa": 1.8, "kinetic_energy_and_motion": "O 72%, Sc 18%"}, {"frequency_cm-1": 591, "symmetry": "T1u", "allowed_in": "infrared", "gruneisen_parameter": 1.23, "slope_cm-1_per_GPa": 3.1, "kinetic_energy_and_motion": "O 75%, Ni 24%; stretches Ni–O"}, {"frequency_cm-1": 599, "symmetry": "T2g", "allowed_in": "Raman", "gruneisen_parameter": 1.25, "slope_cm-1_per_GPa": 3.2, "kinetic_energy_and_motion": "O 100%"}, {"frequency_cm-1": 604, "symmetry": "Eu", "allowed_in": "neither Raman nor infrared", "gruneisen_parameter": 1.32, "slope_cm-1_per_GPa": 3.4, "kinetic_energy_and_motion": "O 57%, Ni 42%; stretches Ni–O"}, {"frequency_cm-1": 643, "symmetry": "T1g", "allowed_in": "neither Raman nor infrared", "gruneisen_parameter": 1.74, "slope_cm-1_per_GPa": 4.8, "kinetic_energy_and_motion": "O 100%; stretches Ni–O"}, {"frequency_cm-1": 672, "symmetry": "T1u", "allowed_in": "infrared", "gruneisen_parameter": 1.79, "slope_cm-1_per_GPa": 5.2, "kinetic_energy_and_motion": "O 78%, Ni 22%; stretches Ni–O"}, {"frequency_cm-1": 711, "symmetry": "T2u", "allowed_in": "neither Raman nor infrared", "gruneisen_parameter": 1.73, "slope_cm-1_per_GPa": 5.3, "kinetic_energy_and_motion": "O 92%; stretches Ni–O"}, {"frequency_cm-1": 733, "symmetry": "T2g", "allowed_in": "Raman", "gruneisen_parameter": 1.59, "slope_cm-1_per_GPa": 5.0, "kinetic_energy_and_motion": "O 100%; stretches Ni–O"}], "bulk_modulus_GPa": 232}, "structure": {"origin_choice": 2, "cell": {"a": 9.452}, "sites": [["Ni", "16c", 0, 0, 0], ["Sc", "16d", 0.5, 0.5, 0.5], ["O", "8b", 0.375, 0.375, 0.375], ["O", "48f", 0.3351, 0.125, 0.125]], "relaxed_in": "r²SCAN+U (U = 2.4 eV on Ni)", "starting_structure": "a guess, made by putting other elements into another crystal's structure, and relaxing or resizing it with learned potentials"}, "ground_state": {"method": "r²SCAN+U", "program": "dft", "energy_above_hull_meV_per_atom": 43, "magnetic_order": "none"}, "notes_on_the_results": {"notes": ["A separate calculation of its harmonic spectrum, by frozen waves, found no imaginary mode at its own wavevectors."]}, "run_times": {"this_property": ["r²SCAN+U relaxation in a fixed cell, 3 runs (22 atoms, 6×6×6 k-mesh): from 8 s (1 step) to 10 s (3 steps) on 16 vCPUs (AMD EPYC), summing to 28 s.", "r²SCAN+U DFPT Γ-point phonons with their ground state, 3 runs (22 atoms, 5×5×5 k-mesh): 49 to 63 s each on 16 vCPUs (AMD EPYC), summing to 2.7 min.", "Together these used 51 vCPU-minutes."]}}